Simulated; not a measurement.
{"formula": "Zr4Zn", "space_group": "I4/m", "property": "orbital make-up of the electronic states", "method": {"name": "r²SCAN, with Löwdin's projections of the states", "program": "our DFT code", "known_error": "In our tests on 61 crystals, our DFT code and VASP agreed within 0.05 eV on a centre and 1 point on a share nine times in ten, but another choice of orbitals often changes a share by 10 to 60% of itself, and typically moves a centre by 0.1 eV, or by 0.3 for an early metal's d and 0.7 for a metal's p."}, "notes": ["Our DFT code projects the states on free atoms' orbitals, made orthogonal by Löwdin's method, and our own script averages over energy, so counts and shares are approximate.", "A shell's centre is the mean energy of the middle 80% of its filled states, over all its element's atoms, and its marks are the means around their 10% and 90% points. Its count includes its share of the bonds, so a formally empty shell has one too.", "In our tests against measurement (in arXiv:1505.05245 and arXiv:2007.11150), r²SCAN put the d states of Zn and Cd 1.6 to 3.2 eV too high.", "Energies are from the Fermi level, and states are counted down to −17 eV. A shell may have gaps between its marks, so its centre is a mean and needn't be a level. Weight in a distant band can pull a mark far out, and the centre too.", "Densities of states are of both spins, and are converged to about 5%, except beside narrow peaks and in dips. Those at the Fermi level are averaged over about 0.1 eV, so beside a steep edge they take in its tail.", "The rest of the states lies in shells that aren't named, such as most elements' outer s, or in no orbital, as between the atoms. Most metals' empty p shells aren't projected on, so their neighbours' counts and shares take in part of that weight."], "caution": "The crystal's structure or ground state is in some doubt; see the notes after the results.", "values": {"filled_shells": {"Zr 4d": {"electrons_per_atom": 3.2, "centre_eV": -1.44, "lower_mark_eV": -3.1, "upper_mark_eV": -0.3}, "Zn 3d": {"electrons_per_atom": 9.9, "centre_eV": -6.96, "lower_mark_eV": -7.0, "upper_mark_eV": -6.9}}, "states_at_the_fermi_level_per_eV_per_atom": 0.92, "mean_states_per_eV_per_atom_in_ranges_from_the_fermi_level": {"−1.5 to 0 eV": 1.09, "−0.3 to 0 eV": 0.94, "0 to 0.3 eV": 1.07, "0 to 1.5 eV": 1.03}, "shares_at_the_fermi_level_percent": {"Zr 4d": 85, "the rest": 14}, "states_at_the_fermi_level_per_eV_per_atom_of_its_element": {"Zr 4d": 0.98, "Zn 3d": 0.014}}, "structure": {"cell": {"a": 6.994, "c": 4.358}, "sites": [["Zr", "8h", 0.1909, 0.3816, 0], ["Zn", "2a", 0, 0, 0]], "relaxed_in": "r²SCAN", "starting_structure": "a calculated one from the Alexandria database"}, "ground_state": {"method": "r²SCAN", "program": "our DFT code", "energy_above_hull_meV_per_atom": 78, "magnetic_order": "ferromagnetic", "kind_of_order_is_decided_in_this_method": false}, "notes_on_the_results": {"notes": ["Within 1.5 eV of the Fermi level the density of states, per eV and atom and averaged over about 0.1 eV, is highest (1.41) at −1.00 eV. Within 1.5 eV of the Fermi level it is lowest (0.80) at −0.55 eV.", "The remaining notes are on the crystal's structure and ground state.", "Started from a learned potential's guess instead, DFT relaxes the crystal into another form, with space group I4/m and 21.51 Å³ per atom, which is 4 meV per atom lower.", "The magnetic order is undecided, since the lowest states are too close to rank with confidence. DFT often gives a metal weak moments that the real one lacks, so this one's may not be real."]}, "run_times": {"this_property": ["Our DFT code, r²SCAN single point with density of states (5 atoms, 10×10×10 k-mesh, 18×18×18 k-mesh for the density of states, spin-polarised): 44 s on 16 vCPUs (AMD EPYC)."]}}